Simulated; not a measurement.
{"step": "CH3NC(CH3)NC* → CH3CNCH3* + CN*", "face": "Cu(111)", "about": "Part of a network of reactions for the thermal atomic layer deposition of Cu on itself. The slab was cut from the crystal at rev-vdW-DF2's lattice (a = 3.608 Å), and is 6.2 Å thick, with its lowest 50% of atoms held. In rev-vdW-DF2's tests of this slab with Cl, CO and an adatom, a finer k-mesh than the energies' moved an energy of adsorption by up to 0.02 eV (1.4%), a wider cell (where the site was the same) by 0.03 eV (2.2%), and more held layers by 0.04 eV (3.0%), where the percentages are of those energies' mean size.", "method": "Plane-wave PAW DFT in our DFT code. rev-vdW-DF2 made the structures and vibrations, from starts that learned potentials proposed, and r²SCAN+rVV10, optB88-vdW and RPBE are single points on those structures. optB88-vdW is close kin to rev-vdW-DF2, so their agreement shows little, and RPBE has no dispersion, so it binds large fragments too weakly. A star marks what is adsorbed. Each fragment is alone in its cell on a clean face, where a film that grows is crowded and rough. Energies are electronic, with no zero-point energy unless they say so. The slab is Cu64, with its lowest 32 atoms held, in a cell of 0.90 nm² by 25 Å, with a dipole correction. Its k-mesh is 2×2 shifted for structures and 4×4 shifted for energies, which are extrapolated from a Gaussian smearing of 0.2 eV. Each energy had a search for lower electronic states. rev-vdW-DF2's also tested for a magnet, and the other methods have spin only where it found one. Wavenumbers are with the slab held still, so by the reduced mass the stretch of a bond to one of its atoms is too low, by up to about half where that atom is much the lighter. Reactants and products are each at their lowest found, and apart, from runs that aren't among those timed here. Atoms count as bonded within 1.22 times the sum of their covalent radii plus 0.1 Å, and hollows of different stacking aren't told apart.", "search": "The learned potential PET-MAD began 18 scans and 40 guesses with the bonds half made, and refined the lowest, which it also tried at 24 other places. Another learned potential climbed from 32 copies of the lowest tops. DFT tried 4 of the lowest paths, and a lower one may exist. Moves between sites and conformers are taken to be faster than the step. One calculator jumped between all these structures, which is the likely cause of any warning on its trajectory's energy.", "known_errors": ["Against 15 barriers of small molecules on Ru, Rh, Ir and NiAl, derived from measurements (three are those of functionals that match molecular beams, one of them RPBE), the mean absolute error was 0.41 eV (46% of the mean size) in rev-vdW-DF2, 0.50 (55%) in r²SCAN+rVV10, 0.35 (39%) in optB88-vdW and 0.16 (18%) in RPBE. On average rev-vdW-DF2 put the 7 from the gas 0.56 eV (77%) too low, the 5 splittings on the surface 0.29 eV (31%) too low and the 3 recombinations 0.28 eV (22%) too high. In rev-vdW-DF2, 29 differences between them of over 0.2 eV (0.87 on average) were 58% off, and 86% had the right sign. So rev-vdW-DF2 missed our pass mark (0.2 eV and 25%, with differences under 50% off and 85% right in sign). RPBE met it. Trends between faces are barely tested. No measured case had a halogen, a precursor or a large ligand, or was on Mo or a silicide.", "A random 162 steps were searched again on PET-MAD alone, about three times as hard and from another seed. In rev-vdW-DF2 its top was over 0.1 eV lower (about 14% of a typical barrier) in 24, and that much higher in 11. Only 10 of the lower ones were converged saddles that lead to the products, and those were at most 0.5 eV lower.", "As a test of the program alone, VASP made r²SCAN+rVV10 single points on the same structures for 1099 steps of smaller fragments without spin. Its barriers differed from our DFT code's by a mean 0.004 eV (0.6% of their mean size), and by at most 0.03."], "outcome": "The top is a saddle that was converged on DFT's forces, with a negative curvature along its mode. DFT relaxations from its two sides gave the structures before and after it. Those could stop at 0.05 eV/Å, so either may be a shelf and no true minimum.", "top_above_the_reactants_eV": {"rev-vdW-DF2": 1.36, "r²SCAN+rVV10": 1.32, "optB88-vdW": 1.34, "RPBE": 1.6, "range": "0.28 eV, 20% of their mean size (0.04 eV without RPBE)"}, "reaction_energy_eV": {"rev-vdW-DF2": 0.32, "r²SCAN+rVV10": 0.16, "optB88-vdW": 0.26, "RPBE": 0.35, "range": "0.19 eV, 70% of their mean size (0.16 eV without RPBE)", "signs": "agree"}, "rates": {"about": "By transition-state theory, at kT/h over the highest in free energy of the top and the two sides, with no tunnelling, diffusion or count of equivalent paths. Where two fragments meet, a constant is per site, and is to be multiplied by both coverages. The adsorbate's atoms vibrate harmonically on a rigid slab, with imaginary modes and those under 50 cm⁻¹ raised to that, which understates the entropy of what is loosely bound.", "°C": [200, 300, 400], "forward": {"rev-vdW-DF2_zero_point_change_to_the_top_eV": -0.09, "rev-vdW-DF2_prefactor_over_the_top_at_300_°C_per_s": "7.3e+12", "log10_rate_constant_per_s": {"rev-vdW-DF2": [-0.8, 1.7, 3.4], "r²SCAN+rVV10": [-0.3, 2.1, 3.8], "optB88-vdW": [-0.5, 1.9, 3.6], "RPBE": [-3.3, -0.4, 1.7], "range": [3.0, 2.5, 2.1], "range_without_RPBE": [0.5, 0.4, 0.4]}}, "backward": {"rev-vdW-DF2_zero_point_change_to_the_top_eV": 0.01, "rev-vdW-DF2_prefactor_over_the_top_at_300_°C_per_s": "9.2e+10", "log10_rate_constant_per_s": {"rev-vdW-DF2": [-0.3, 1.7, 3.0], "r²SCAN+rVV10": [-1.5, 0.6, 2.1], "optB88-vdW": [-0.6, 1.4, 2.8], "RPBE": [-2.4, -0.1, 1.5], "range": [2.1, 1.8, 1.5], "range_without_RPBE": [1.2, 1.1, 0.9]}}}, "in_rev-vdW-DF2": {"apart": {"CH3NC(CH3)NC*": "C to 3 Cu; N to 1 Cu", "CH3CNCH3*": "C to 2 Cu; N to 1 Cu", "CN*": "C to 3 Cu"}, "along_the_path": {"before": {"eV_against_the_top_on_the_structures_mesh": -1.02, "parting_N2–C3_Å": 1.35, "bonded": "C to 3 Cu; N to 1 Cu"}, "top": {"eV_against_the_top_on_the_structures_mesh": 0.0, "parting_N2–C3_Å": 1.69, "bonded": "C to 3 Cu; C to 1 Cu; N to 1 Cu"}, "after": {"eV_against_the_top_on_the_structures_mesh": -1.23, "parting_N2–C3_Å": 3.82, "bonded": "C to 3 Cu; C to 2 Cu; N to 1 Cu"}}, "at_the_top": {"bonds_to_the_slab_Å": {"C1–Cu(s)": [1.95, 2.09, 2.2], "C3–Cu(s)": [2.07], "N8–Cu(s)": [1.96]}, "own_bonds_Å": {"C1–N2": 1.21, "N2–C3": 1.69, "C3–C4": 1.51, "C3–N8": 1.35, "N8–C9": 1.47}, "bader_charge_e": -0.77, "bader_charges_e": {"C1": 0.46, "N2": -1.11, "C3": 0.51, "C4": 0.04, "N8": -1.07, "C9": 0.33}, "work_function_eV": {"clean": 5.02, "with_it": 4.41}, "d_band_centre_of_the_bonded_atoms_when_clean_eV": -2.44, "largest_move_of_a_slab_atom_Å": 0.2, "wavenumbers_cm-1": "429i 55 98 107 140 169 198 219 232 259 280 291 313 424 472 614 837 979 1012 1045 1054 1117 1277 1345 1389 1412 1416 1432 1439 1754 2895 2927 2947 2995 3014 3033", "structure_Å": "C1 0.00 0.00 1.46; N2 -0.06 -0.97 2.19; C3 -0.37 -2.62 2.06; C4 0.46 -3.23 3.15; H5 0.44 -4.33 3.05; H6 0.09 -2.96 4.15; H7 1.51 -2.90 3.07; N8 -1.69 -2.89 1.96; C9 -2.39 -3.55 3.06; H10 -3.45 -3.62 2.81; H11 -2.01 -4.57 3.25; H12 -2.28 -2.96 3.99; Cu(s) 1.46 -0.69 -0.03; Cu(s) 0.13 1.49 0.20; Cu(s) -1.23 -0.65 -0.10; Cu(s) 0.20 -2.94 0.09; Cu(s) -2.43 -2.89 0.15"}}, "run_times": ["a search for a fragment's poses with the learned potential PET-MAD (76 atoms): 758 s on 16 vCPUs (AMD EPYC).", "a search for a step's saddles with the learned potential PET-MAD (76 atoms): 725 s on 16 vCPUs (AMD EPYC).", "rev-vdW-DF2 search for a saddle and its ends in our DFT code, with the learned potential PET-MAD choosing the steps, 2 runs (76 atoms): 543 to 911 s each on 16 vCPUs (AMD EPYC, Intel Xeon).", "rev-vdW-DF2 relaxation of a slab in our DFT code (64 atoms): 33 s on 16 vCPUs (AMD EPYC).", "rev-vdW-DF2 single point on a slab in our DFT code, with a search for lower electronic states, 3 runs (64 to 76 atoms): 22 to 452 s each on 16 vCPUs (AMD EPYC, Intel Xeon).", "r²SCAN+rVV10 single point on a slab in our DFT code, with a search for lower electronic states, 2 runs (64 to 76 atoms): 210 to 641 s each on 16 vCPUs (AMD EPYC, Intel Xeon).", "optB88-vdW single point on a slab in our DFT code, with a search for lower electronic states, 2 runs (64 to 76 atoms): 73 to 104 s each on 16 vCPUs (AMD EPYC, Intel Xeon).", "RPBE single point on a slab in our DFT code, with a search for lower electronic states, 2 runs (64 to 76 atoms): 50 to 195 s each on 16 vCPUs (AMD EPYC, Intel Xeon).", "searches for saddles and their ends with a learned potential, and not DFT (76 atoms): 26 s on one shared H100.", "rev-vdW-DF2 force constants of an adsorbate by finite differences in our DFT code, 2 runs (76 atoms): 450 to 681 s each on 16 vCPUs (AMD EPYC)."]}